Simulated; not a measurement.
{"formula": "BiIn3S6", "space_group": "P2_1/m", "property": "Seebeck coefficient against doping and temperature", "of": {"carriers": "electrons"}, "method": {"name": "Boltzmann equation at a constant relaxation time, on HSE06's bands with spin–orbit coupling, as our own script fitted them to its levels and r²SCAN's", "program": "The DFT code and BoltzTraP2 26.3.1", "known_error": "In our only tests with gaps over 1 eV in r²SCAN, on three oxides and TiCoSb, whose gaps reach 2.2 eV, it fell short of all 14 measured coefficients, typically by a third. Our checks add no k-points between the lines that a note describes, so a value can occasionally be off by several times what they show, above all where many bands cross near an edge, as in a supercell."}, "notes": ["Each mass is that of one parabolic band with as many electrons and the same conductivity or Seebeck coefficient.", "While one sign of carrier conducts, the coefficient depends on how the relaxation time changes with energy, and not on its length. The second set of values has scattering in proportion to the density of states, which in doped crystals missed measurements by more, nearly always falling short, and sometimes had the wrong sign.", "The highest power factor is sought among the dopings of 10¹⁷ to 10²¹ per cm³ that give the coefficient the carriers' own sign, and leave the Fermi level within 0.5 eV of the gap.", "Doping only moves the Fermi level in the static crystal's bands, which is crude at 10²¹ per cm³. Phonon drag and polarons are left out, and whether the crystal can be so doped or so heated isn't calculated.", "The remaining notes are on the crystal's structure and ground state.", "Without spin–orbit coupling, the gap in r²SCAN+rVV10 of a compound of Pb, Bi or Po can be far wider than the real one, as it is in PbTe and Bi₂Te₃.", "With spin–orbit coupling a gap in r²SCAN+rVV10 is usually too narrow, so it needn't be nearer the real one than the gap without."], "caution": "Some of these results are doubtful; see the notes after them.", "structure": {"cell": {"a": 10.711, "b": 3.869, "c": 12.47, "beta": 116.81}, "sites": [["Bi", "2e", 0.1004, 0.25, 0.4104], ["In", "2e", 0.2775, 0.25, 0.7884], ["In", "2e", 0.4703, 0.25, 0.3624], ["In", "2e", 0.8807, 0.25, 0.0341], ["S", "2e", 0.0267, 0.25, 0.763], ["S", "2e", 0.1518, 0.25, 0.1072], ["S", "2e", 0.4869, 0.25, 0.7484], ["S", "2e", 0.6606, 0.25, 0.5795], ["S", "2e", 0.664, 0.25, 0.0651], ["S", "2e", 0.8494, 0.25, 0.4053]], "relaxed_in": "r²SCAN+rVV10", "starting_structure": "a calculated one from the Alexandria database"}, "values": {"net_doping_per_cm3": [1e+18, 1e+19, 1e+20, 1e+21], "seebeck_coefficient_microvolt_per_K": {"300 K": [-556, -358, -164, -18], "600 K": [-613, -415, -217, -48], "900 K": [-648, -450, -252, -74]}, "seebeck_coefficient_with_scattering_by_density_of_states_microvolt_per_K": {"300 K": [-531, -334, -149, -10], "600 K": [-607, -409, -214, -17], "900 K": [null, -441, -243, -35]}, "seebeck_coefficient_by_axis_microvolt_per_K": {"best conducting": {"300 K": [-562, -364, -169, -7], "600 K": [-613, -415, -215, -28], "900 K": [-641, -442, -243, -52]}, "second": {"300 K": [-519, -320, -119, null], "600 K": [null, null, null, null], "900 K": [null, null, null, null]}, "third": {"300 K": [-526, -328, -141, null], "600 K": [-656, -459, -274, null], "900 K": [-727, -529, -335, null]}}, "conductivity_over_relaxation_time_1e18_per_ohm_m_s": {"300 K": [0.027, 0.27, 2.5, 13], "600 K": [0.021, 0.21, 2.0, 13], "900 K": [0.018, 0.18, 1.7, 12]}, "conductivity_over_relaxation_time_by_axis_1e18_per_ohm_m_s": {"best conducting": {"300 K": [0.068, 0.68, 6.5, 32], "600 K": [0.056, 0.56, 5.4, 30], "900 K": [0.046, 0.46, 4.4, 27]}, "second": {"300 K": [0.0087, 0.085, 0.7, null], "600 K": [null, null, null, null], "900 K": [null, null, null, 4.6]}, "third": {"300 K": [0.0036, 0.035, 0.28, null], "600 K": [0.0029, 0.029, 0.28, null], "900 K": [0.0033, 0.033, 0.33, null]}}, "undoped_seebeck_coefficient_microvolt_per_K": {"900 K": null}, "undoped_seebeck_coefficient_with_scattering_by_density_of_states_microvolt_per_K": {"900 K": null}, "undoped_seebeck_coefficient_by_axis_microvolt_per_K": {"best conducting": {"900 K": null}, "second": {"900 K": null}, "third": {"900 K": null}}, "undoped_conductivity_over_relaxation_time_1e18_per_ohm_m_s": {"900 K": null}, "undoped_conductivity_over_relaxation_time_by_axis_1e18_per_ohm_m_s": {"best conducting": {"900 K": null}, "second": {"900 K": null}, "third": {"900 K": null}}, "undoped_carriers_of_each_sign_per_cm3": {"900 K": 1300000000000000.0}, "fermi_level_above_the_conduction_band_bottom_eV": {"300 K": [-0.11, -0.05, 0.02, 0.24], "600 K": [-0.27, -0.15, -0.02, 0.22], "900 K": [-0.45, -0.27, -0.08, 0.2]}, "conductivity_mass_in_electron_masses": {"300 K": [1.0, 1.1, 1.1, 2.1], "600 K": [1.3, 1.3, 1.4, 2.2], "900 K": [1.6, 1.6, 1.6, 2.3]}, "seebeck_mass_in_electron_masses": {"300 K": [1.6, 1.6, 1.5, 0.59], "600 K": [1.3, 1.3, 1.2, 0.81], "900 K": [1.1, 1.1, 1.1, 0.85]}, "highest_power_factor_over_relaxation_time_1e10_W_per_m_K2_s": {"300 K": 6.7, "600 K": 9.8, "900 K": 12}, "doping_at_that_power_factor_per_cm3": {"300 K": 9e+19, "600 K": 1e+20, "900 K": 2e+20}, "seebeck_coefficient_at_that_power_factor_microvolt_per_K": {"300 K": -176, "600 K": -184, "900 K": -184}, "gap_of_these_bands_eV": 1.97}, "ground_state": {"method": "r²SCAN+rVV10", "program": "dft", "energy_above_hull_meV_per_atom": 25, "magnetic_order": "none"}, "notes_on_the_results": {"notes": ["The bands are r²SCAN's, corrected by a fit to HSE06's own levels at 36 k-points. Near the edges the fit misses a point that is left out of it by about 8 meV, on average.", "The bands have a gap of 1.97 eV, against a gap of 1.57 eV in r²SCAN with spin–orbit coupling.", "Within 0.3 eV of their bottom, the conduction bands have minima at the zone-boundary point k = (0.5, 0, 0) (one valley). Here k is in the reciprocal axes of the conventional cell. Valleys with a barrier of under 15 meV between them count as one. Where two bands cross, the interpolation can make the crossing look like a valley.", "The sums count the calculated bands' states within 1.2 eV of the band edges, with BoltzTraP2's limit on the Fermi function's argument (fd._FD_XMAX) set to 60. For the second set, our script finds the mean squared velocity at each energy in bins of 0.005 meV, on up to eight randomly shifted k-meshes.", "BoltzTraP2 interpolated the bands from 1,511 k-points that symmetry leaves distinct, and misses further points near the edges by about 1 meV. The crystal's lattice planes lie up to 11.1 Å apart, so each k-point near a band edge was put on a line of 16 across the zone, at right angles to those planes. As a check, the sums were repeated with lines of half as many, and with a Fourier series that is smoother from one line to the next, each time with other random shifts. That changes the given tables of Seebeck coefficients and conductivities by 5% or less, with a coefficient's size taken as at least 86 μV/K and at most 500. Any that it changes by over 5%, or doesn't give, is null, as is an axis's coefficient wherever its conductivity is. So is any mass or power factor that rests on one, or itself changes by over 10%, or whose best doping isn't settled.", "The undoped values hang on the gap, and the coefficient above all on the assumption that electrons and holes have the same relaxation time. At 900 K they hold only for a perfect crystal, since a real one's defects can outnumber so few carriers. At 300 and 600 K so few carriers cross the gap that they aren't given.", "The values without an axis are for grains of all orientations side by side. In so low a symmetry the axes are the conductivity's principal ones, which are found anew at each doping and temperature. It can conduct under 5% as well along the third as it does at best, so the coefficient there is of little use."]}, "run_times": {"this_property": ["r²SCAN single point (20 atoms, 18 k-points): 11 s on 4 vCPUs (AMD EPYC).", "r²SCAN single point (20 atoms, 84 k-points): 10 s on 16 vCPUs (AMD EPYC).", "r²SCAN single point with band energies, 3 runs (20 atoms, 18 k-points): from 8 s (bands at 28 k-points) to 13 s (bands at 72 k-points) on 16 vCPUs (AMD EPYC), summing to 32 s.", "r²SCAN+SOC single point with band energies, 7 runs (20 atoms, 18 k-points): from 14 s (bands at 6 k-points) to 54 s (bands at 61 k-points) on 16 vCPUs (AMD EPYC), summing to 4.2 min.", "Gaussian-process model of a hybrid's correction to the bands, 3 runs: 1 to 3 s each on 4 vCPUs (AMD EPYC), summing to 6 s.", "HSE06+SOC single point with band energies, 5 runs (20 atoms, 15 k-points, bands at 6 k-points, light settings): 85 s to 2.2 min each on 32 vCPUs (AMD EPYC), summing to 9.2 min.", "r²SCAN+SOC single point with band energies, 16 runs (20 atoms, 18 k-points): from 65 s (bands at 81 k-points) to 4.0 min (bands at 80 k-points) on 16 vCPUs (Intel Xeon), summing to 37 min.", "BoltzTraP2, band interpolation and Boltzmann transport, 3 runs (20 atoms, 19 bands): from 17 s (763 irreducible k-points) to 31 s (1,511 irreducible k-points) on 4 vCPUs (AMD EPYC), summing to 78 s.", "BoltzTraP2, band interpolation and search for valleys (20 atoms, 19 bands, 229 irreducible k-points): 4 s on 4 vCPUs (AMD EPYC).", "Together these used 16 vCPU-hours."]}}